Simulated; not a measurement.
{"material": "amorphous Zr₂Al₂O₇", "defect": "interstitial C", "method": "These results are calculated by density functional theory, in the hybrid HSE06 unless a key names another functional. The film is modelled by 6 periodic cells, with no surface, which were chosen from 8 for a low energy and a wide gap. First the learned potential PET-MAD-S 1.6 quenched them from the melt at about 60 K/ps, with springs to keep hot anions from pairing. r²SCAN then aged each by keeping whichever of over 100 local disturbances lowered it, and r²SCAN+rVV10 relaxed it to zero stress. Plain r²SCAN then relaxed its atoms once more. Each site is a random hollow of a cell. The film only relaxes about the defect, and isn't melted or annealed with it, so an impurity that was there during growth may be bonded otherwise. The search can move the defect by a bond or more, and to another place at each charge. Our plane-wave PAW DFT code relaxed each charge at fixed volume and spin, first in r²SCAN (500 eV) from distorted starts and from the neighbouring charges' structures, and then in HSE06 (450 eV) from the best of those, at Γ. Spin–orbit coupling and zero-point motion are left out. Charged cells have Kumagai and Oba's correction, and vertical levels that of Gake et al., both in our own code, with the film's dielectric constants from perturbation theory in r²SCAN, at Γ in one to three of its cells.", "known_error": "In our tests, mostly on vacancies, H and main-group guests in oxides and nitrides, a site's thermodynamic level in HSE06 moved by 0.05 eV in VASP at the same structures (root mean square), by 0.2 in a cell four times as large, and by 0.2 with 60% more starts, which moved a mean of six sites by 0.1. Most hardly moved, and a few by 1 eV or more. Those starts moved HSE06's vertical levels by 0.4 eV, and formation energies in both HSE06 and r²SCAN by 0.2, apart from two sites in Si₃N₄. Where we compared them, HSE06's gaps of such cells lay from about 1.5 eV under measured ones (SiO₂ and AlN) to about 1 over (Nb₂O₅), so whether a level near an edge is in a real film's gap isn't settled.", "check_against_measurements": "In HSE06, eleven vertical levels in amorphous oxides were 0.9 eV from measured absorption, photoemission and detrapping energies (root mean square), which misses our bar of 0.6, though an absorption also has the attraction that these leave out. The error in a change was 1.2 eV, against 2.1 for predicting none. HSE06's thermodynamic levels in two silicate glasses failed against redox potentials in melts: under 80% of pairs were in order, and changes were worse than predicting none. A melt compensates each charge and these cells don't, and the errors follow the defect's charge, by about 1 eV for each unit.", "definitions": "A level is the Fermi level at which two relaxed charges are equal in energy, whatever barrier lies between them. A vertical level keeps the atoms of its first charge, and has no attraction between electron and hole. Each method's edges are its own highest filled and lowest empty levels of the same cell with nothing added. They can be tail states, and they and the film's own traps can lie on the miscoordinated atoms that a fast quench leaves. U is the level at which a charge gains an electron less that at which it loses one. It is given only at sites where every carrier is on or beside the defect, and the spin on the C changes in both steps with no bond between anions made or broken, so its mean needn't be the difference of the mean levels. A carrier counts as spread if under about half of it lies in a sphere of 15 atoms' volume. So small a cell can't hold a shallow, hydrogen-like state. A state with no unpaired electron is spin-restricted. Each method has its own state of each charge, which is the lowest that it found, except that one with a spread carrier has to be 0.7 eV lower to count, and one with a carrier trapped elsewhere 0.5 eV. Charges that weren't tried can be lower, as the film itself can trap further carriers. A bond is any contact within 0.45 Å of the covalent radii's sum that no third atom bridges at over 80°. Formation energies have the Fermi level at the method's own valence edge, and exchange atoms with graphite. They leave out what the glass itself gained, where undoing the defect shows a gain. If the C held all the change, its formal valence would be the charge. An atom's spin or share is that in its Voronoi cell.", "charges_tried": ["+4", "+3", "+2", "+1", "0", "−1", "−2", "−3", "−4"], "site": "6 of 6", "place_angstrom": [6.42, 10.26, 9.13], "the_host_cells_atoms_by_number_of_bonds_in_r2scan": {"Al": {"4": 12, "5": 7, "6": 1}, "O": {"2": 2, "3": 62, "4": 5, "5": 1}, "Zr": {"5": 2, "6": 11, "7": 6, "8": 1}}, "structure_before_relaxing_made_from_the_r2scan_host": {"lattice_angstrom": [[11.048, -0.117, -0.36], [-0.117, 11.041, 0.111], [-0.36, 0.111, 11.042]], "positions_angstrom": {"Al1": [9.02, 8.22, 4.74], "Al2": [2.65, 10.62, 2.35], "Al3": [5.67, 11.03, 6.75], "Al4": [3.94, 6.44, 6.28], "Al5": [9.62, 8.71, 8.34], "Al6": [8.91, 4.61, 0.63], "Al7": [7.13, 10.67, 3.68], "Al8": [0.46, 10.47, 6.82], "Al9": [2.37, 8.99, 0.42], "Al10": [9.7, 0.18, 9.19], "Al11": [9.42, 9.19, 0.56], "Al12": [5.94, 4.72, 7.82], "Al13": [8.61, 5.56, 3.72], "Al14": [2.95, 0.6, 6.79], "Al15": [5.96, 3.73, -0.02], "Al16": [3.17, 3.67, 6.39], "Al17": [4.29, 1.49, 4.34], "Al18": [1.43, 1.29, 10.84], "Al19": [8.94, 4.15, 6.28], "Al20": [6.25, 3.6, 3.49], "O21": [9.26, 1.82, 7.86], "O22": [4.35, 4.64, -0.03], "O23": [7.74, 8.59, 0.64], "O24": [0.22, 1.42, 3.34], "O25": [2.82, 5.28, 5.41], "O26": [0.23, 1.05, 9.61], "O27": [1.49, 5.88, 9.6], "O28": [1.78, 10.68, 0.77], "O29": [10.72, 8.59, 4.51], "O30": [8.55, 9.6, 3.78], "O31": [1.68, 7.55, 1.0], "O32": [3.62, 2.22, 7.44], "O33": [5.72, 3.59, 1.79], "O34": [7.41, 3.96, 7.15], "O35": [0.45, 3.9, 3.93], "O36": [10.13, 4.37, 7.55], "O37": [9.65, 5.37, 5.15], "O38": [1.59, 2.4, 1.07], "O39": [5.91, 9.32, 3.54], "O40": [2.02, 10.0, 6.14], "O41": [4.87, 10.57, 10.47], "O42": [3.09, 2.7, 4.82], "O43": [5.23, 8.0, 10.44], "O44": [5.68, 3.58, 9.15], "O45": [5.26, 7.21, 1.98], "O46": [4.41, 4.82, 7.06], "O47": [6.75, -0.06, 1.81], "O48": [1.39, 3.78, 6.79], "O49": [5.86, 2.08, 4.12], "O50": [8.96, 2.95, 1.48], "O51": [6.36, 1.15, 7.88], "O52": [6.65, 2.02, -0.24], "O53": [7.15, 5.06, 0.29], "O54": [8.7, 8.13, 6.46], "O55": [7.9, 3.97, 3.88], "O56": [1.0, 6.65, 3.8], "O57": [8.74, 3.92, 9.99], "O58": [5.43, 5.19, 3.74], "O59": [5.74, 6.82, 6.0], "O60": [4.36, 0.34, 5.65], "O61": [9.51, 10.76, 1.37], "O62": [3.49, 7.51, 7.73], "O63": [1.48, 9.86, 3.4], "O64": [1.16, 7.09, 6.46], "O65": [2.97, 2.02, 10.27], "O66": [9.52, 2.61, 5.52], "O67": [2.39, 8.85, 9.79], "O68": [6.97, 10.97, 5.52], "O69": [7.81, 7.06, 4.05], "O70": [10.34, 8.38, 1.8], "O71": [2.74, 4.47, 2.14], "O72": [0.64, 3.54, 9.71], "O73": [1.23, 1.02, 7.15], "O74": [7.97, 8.18, 8.98], "O75": [3.69, 7.66, 4.8], "O76": [0.21, 9.27, 8.04], "O77": [6.46, 6.23, 8.55], "O78": [0.48, 5.0, 0.7], "O79": [8.52, 1.05, 3.35], "O80": [5.72, 9.39, 7.47], "O81": [10.39, -0.08, 5.23], "O82": [10.4, 7.07, 8.55], "O83": [3.71, 9.41, 1.6], "O84": [3.69, 10.89, 8.27], "O85": [8.41, 0.96, 10.11], "O86": [9.07, 6.34, 10.84], "O87": [3.33, 1.05, 2.92], "O88": [9.8, 9.58, 10.03], "O89": [9.45, 5.4, 2.22], "O90": [9.04, 10.43, 7.76], "Zr91": [1.86, 2.72, 3.06], "Zr92": [5.63, 7.43, 3.99], "Zr93": [5.73, 9.27, 1.1], "Zr94": [1.75, 8.39, 4.85], "Zr95": [8.14, 1.14, 1.0], "Zr96": [4.26, 9.05, 9.01], "Zr97": [6.95, 7.81, 7.28], "Zr98": [9.71, 2.69, 3.41], "Zr99": [2.29, 4.18, 0.01], "Zr100": [0.23, 2.64, 8.04], "Zr101": [0.19, 6.7, 1.95], "Zr102": [4.57, 1.44, 9.24], "Zr103": [10.38, 5.26, 9.42], "Zr104": [4.54, 5.3, 1.92], "Zr105": [7.62, 2.53, 8.98], "Zr106": [0.82, 5.32, 5.46], "Zr107": [10.43, 10.3, 3.2], "Zr108": [8.82, 0.69, 6.12], "Zr109": [1.4, 7.54, 8.45], "Zr110": [7.1, 7.05, 10.41], "C111": [6.42, 10.26, 9.13]}}, "gap_in_hse06_ev": 5.43, "gap_in_r2scan_ev": 4.22, "levels": [{"charges": "+4/+3", "above_valence_edge_in_hse06_ev": 3.45, "below_conduction_edge_in_hse06_ev": 1.98, "above_valence_edge_in_r2scan_ev": 2.58}, {"charges": "+3/+2", "above_valence_edge_in_hse06_ev": 1.95, "below_conduction_edge_in_hse06_ev": 3.49, "above_valence_edge_in_r2scan_ev": 1.02}, {"charges": "+2/+1", "above_valence_edge_in_hse06_ev": 3.04, "below_conduction_edge_in_hse06_ev": 2.39, "above_valence_edge_in_r2scan_ev": 2.13}, {"charges": "+1/0", "above_valence_edge_in_hse06_ev": 3.34, "below_conduction_edge_in_hse06_ev": 2.09, "above_valence_edge_in_r2scan_ev": 2.55}, {"charges": "0/−1", "above_valence_edge_in_hse06_ev": 3.51, "below_conduction_edge_in_hse06_ev": 1.93, "above_valence_edge_in_r2scan_ev": 2.62}, {"charges": "−1/−2", "above_valence_edge_in_hse06_ev": 3.62, "below_conduction_edge_in_hse06_ev": 1.82, "above_valence_edge_in_r2scan_ev": 2.84}, {"charges": "−2/−3", "above_valence_edge_in_hse06_ev": 5.48, "below_conduction_edge_in_hse06_ev": -0.04, "above_valence_edge_in_r2scan_ev": 4.58, "notes_on_hse06": ["Here it lies above the conduction edge, so charge −3 is at best metastable.", "Here the spin changes on the atoms beside the C, and hardly on the C itself."]}, {"charges": "−3/−4", "above_valence_edge_in_hse06_ev": 5.11, "below_conduction_edge_in_hse06_ev": 0.32, "above_valence_edge_in_r2scan_ev": 4.25, "notes_on_hse06": ["Here the spin changes on the atoms beside the C, and hardly on the C itself."]}, {"charges": "+4/+2", "above_valence_edge_in_hse06_ev": 2.7, "below_conduction_edge_in_hse06_ev": 2.73, "above_valence_edge_in_r2scan_ev": 1.8}, {"charges": "−2/−4", "above_valence_edge_in_hse06_ev": 5.29, "below_conduction_edge_in_hse06_ev": 0.14, "above_valence_edge_in_r2scan_ev": 4.42}], "vertical_levels": [{"from_charge": "+3", "to_charge": "+4", "above_valence_edge_in_hse06_ev": 0.61, "below_conduction_edge_in_hse06_ev": 4.82}, {"from_charge": "+1", "to_charge": "+2", "above_valence_edge_in_hse06_ev": 1.36, "below_conduction_edge_in_hse06_ev": 4.07}, {"from_charge": "+1", "to_charge": "0", "above_valence_edge_in_hse06_ev": 4.7, "below_conduction_edge_in_hse06_ev": 0.73}, {"from_charge": "0", "to_charge": "+1", "above_valence_edge_in_hse06_ev": 2.04, "below_conduction_edge_in_hse06_ev": 3.39}, {"from_charge": "0", "to_charge": "−1", "above_valence_edge_in_hse06_ev": 5.19, "below_conduction_edge_in_hse06_ev": 0.24}, {"from_charge": "−1", "to_charge": "0", "above_valence_edge_in_hse06_ev": 1.81, "below_conduction_edge_in_hse06_ev": 3.62}, {"from_charge": "−1", "to_charge": "−2", "above_valence_edge_in_hse06_ev": 4.95, "below_conduction_edge_in_hse06_ev": 0.48}, {"from_charge": "−2", "to_charge": "−1", "above_valence_edge_in_hse06_ev": 2.26, "below_conduction_edge_in_hse06_ev": 3.17}, {"from_charge": "−3", "to_charge": "−2", "above_valence_edge_in_hse06_ev": 4.52, "below_conduction_edge_in_hse06_ev": 0.91}, {"from_charge": "−4", "to_charge": "−3", "above_valence_edge_in_hse06_ev": 2.75, "below_conduction_edge_in_hse06_ev": 2.68}], "u_by_charge_in_hse06_ev": {"+3": -1.51, "+2": 1.1, "+1": 0.3, "0": 0.16, "−1": 0.11}, "states_in_hse06": [{"charge": "+4", "unpaired_electrons": 0, "lowest_of_the_charges_tried_at_fermi_levels": "below 2.70 eV", "formation_energy_in_r2scan_ev": -3.84, "correction_included_in_hse06_ev": 1.91, "bonds_of_the_added_C": "O at 1.26, O at 1.28, O at 1.30 Å", "unpaired_electrons_tried_in_either_method": [0], "starts": {"HSE06": 1, "r²SCAN": 9}, "largest_force_ev_per_angstrom": 0.025, "relaxed_positions_of_atoms_that_moved_over_0.15_angstrom": {"Al3": [5.31, 10.57, 6.44], "Al4": [3.8, 6.36, 6.32], "Al6": [8.94, 4.67, 0.79], "Al9": [2.39, 9.09, 0.29], "Al12": [5.73, 4.78, 7.75], "Al14": [2.88, 0.48, 6.61], "Al16": [2.99, 3.67, 6.24], "Al17": [4.23, 1.54, 4.21], "Al19": [8.8, 4.12, 6.15], "Al20": [6.36, 3.6, 3.59], "O21": [9.1, 1.69, 8.03], "O22": [4.42, 4.5, -0.01], "O26": [0.06, 1.13, 9.64], "O31": [1.63, 7.69, 0.91], "O32": [3.58, 2.16, 7.14], "O33": [5.89, 3.54, 1.85], "O34": [7.23, 4.0, 7.07], "O36": [9.65, 4.17, 7.77], "O37": [9.76, 5.37, 5.26], "O38": [1.7, 2.49, 0.89], "O39": [5.96, 9.16, 3.55], "O41": [5.57, 10.89, 10.1], "O42": [2.96, 2.68, 4.69], "O43": [5.23, 8.16, 10.47], "O46": [4.1, 4.76, 7.22], "O48": [1.22, 3.82, 6.71], "O49": [5.79, 2.17, 4.27], "O50": [8.99, 3.03, 1.73], "O51": [6.61, 1.03, 8.39], "O52": [7.19, 2.31, -0.23], "O55": [7.98, 4.02, 4.2], "O57": [8.94, 3.96, 10.24], "O59": [5.68, 6.47, 6.13], "O60": [4.17, 0.19, 5.32], "O61": [9.46, 10.91, 1.33], "O65": [2.97, 1.68, 10.0], "O66": [9.53, 2.53, 5.68], "O67": [2.46, 9.0, 9.65], "O68": [6.82, 10.93, 5.56], "O69": [7.81, 7.05, 4.28], "O70": [10.35, 8.57, 1.78], "O72": [0.73, 3.65, 9.56], "O79": [8.4, 1.08, 3.43], "O80": [5.73, 9.07, 7.25], "O83": [3.81, 9.55, 1.38], "O84": [4.08, 10.85, 7.89], "O85": [7.89, 0.24, 10.04], "O87": [3.34, 1.15, 2.73], "O89": [9.42, 5.59, 2.29], "Zr92": [5.62, 7.25, 4.13], "Zr93": [5.8, 9.08, 1.4], "Zr95": [8.08, 1.22, 1.24], "Zr96": [4.3, 8.89, 8.87], "Zr97": [7.04, 7.54, 7.23], "Zr98": [9.8, 2.59, 3.55], "Zr101": [0.17, 6.85, 1.87], "Zr102": [4.45, 1.71, 8.83], "Zr105": [7.87, 3.06, 8.88], "Zr106": [0.83, 5.38, 5.3], "C111": [6.62, 11.37, 9.59]}}, {"charge": "+3", "unpaired_electrons": 1, "carriers": "on or beside the defect", "formation_energy_in_r2scan_ev": -1.25, "correction_included_in_hse06_ev": 1.16, "bonds_of_the_added_C": "O at 1.32, O at 1.41, O at 1.44 Å", "atoms_with_most_spin": [{"atom": "C111", "spin": 0.64}, {"atom": "O41", "spin": 0.13, "from_the_added_atom_angstrom": 1.3, "bonds": "C at 1.32, Zr at 2.33, Zr at 2.70 Å"}], "other_minima": [{"uncorrected_energy_over_this_in_hse06_ev": 0.38, "unpaired_electrons": 1}], "unpaired_electrons_tried_in_either_method": [1], "starts": {"HSE06": 2, "r²SCAN": 16}, "largest_force_ev_per_angstrom": 0.015, "relaxed_positions_of_atoms_that_moved_over_0.15_angstrom": {"Al3": [5.55, 10.84, 6.72], "O26": [0.04, 1.14, 9.71], "O36": [10.0, 4.28, 7.67], "O41": [5.6, 10.94, 10.07], "O43": [5.23, 8.18, 10.48], "O46": [4.26, 4.77, 7.14], "O51": [6.51, 0.85, 8.05], "O52": [6.97, 2.27, -0.17], "O57": [8.86, 3.89, 10.12], "O59": [5.73, 6.61, 6.08], "O61": [9.46, 10.88, 1.28], "O65": [2.95, 1.68, 10.17], "O72": [0.79, 3.59, 9.65], "O80": [5.73, 9.2, 7.34], "O83": [3.82, 9.56, 1.39], "O84": [3.91, 10.84, 8.12], "O85": [7.93, 0.59, 9.87], "Zr92": [5.65, 7.31, 4.1], "Zr93": [5.82, 9.11, 1.36], "Zr95": [8.08, 1.18, 1.17], "Zr96": [4.27, 8.91, 8.89], "Zr97": [7.0, 7.66, 7.25], "Zr102": [4.45, 1.62, 9.04], "Zr105": [7.72, 2.79, 9.03], "C111": [6.68, 11.11, 9.33]}}, {"charge": "+2", "unpaired_electrons": 0, "carriers": "on or beside the defect", "lowest_of_the_charges_tried_at_fermi_levels": "above 2.70 eV and below 3.04 eV", "formation_energy_in_r2scan_ev": -0.24, "correction_included_in_hse06_ev": 0.6, "bonds_of_the_added_C": "O at 1.15 Å", "other_minima": [{"uncorrected_energy_over_this_in_hse06_ev": 0.11, "unpaired_electrons": 0}], "unpaired_electrons_tried_in_either_method": [0, 2], "starts": {"HSE06": 2, "r²SCAN": 28}, "largest_force_ev_per_angstrom": 0.033, "relaxed_positions_of_atoms_that_moved_over_0.15_angstrom": {"Al14": [2.94, 0.43, 6.79], "Al16": [3.1, 3.68, 6.26], "O32": [3.54, 2.21, 7.29], "O41": [5.63, 10.82, 10.33], "O43": [5.19, 8.21, 10.43], "O52": [6.79, 2.16, -0.19], "O65": [3.06, 1.76, 10.17], "O77": [6.32, 6.28, 8.6], "O83": [3.82, 9.51, 1.41], "O84": [3.86, 10.86, 8.27], "Zr92": [5.67, 7.3, 4.09], "Zr93": [5.82, 9.08, 1.42], "Zr96": [4.19, 8.84, 8.82], "Zr102": [4.51, 1.76, 8.91], "C111": [6.57, 10.48, 9.75]}}, {"charge": "+1", "unpaired_electrons": 1, "carriers": "on or beside the defect", "lowest_of_the_charges_tried_at_fermi_levels": "above 3.04 eV and below 3.34 eV", "formation_energy_in_r2scan_ev": 1.9, "correction_included_in_hse06_ev": 0.18, "bonds_of_the_added_C": "O at 1.19, Zr at 2.42, Zr at 2.54, Zr at 2.87 Å", "atoms_with_most_spin": [{"atom": "C111", "spin": 0.44}, {"atom": "O41", "spin": 0.24, "from_the_added_atom_angstrom": 1.2, "bonds": "C at 1.19, Zr at 2.51 Å"}, {"atom": "Zr102", "spin": 0.11, "from_the_added_atom_angstrom": 2.4, "bonds": "O at 1.98, O at 2.00, O at 2.17, O at 2.19, O at 2.26, C at 2.42, O at 2.67 Å"}], "unpaired_electrons_tried_in_either_method": [1], "starts": {"HSE06": 2, "r²SCAN": 30}, "largest_force_ev_per_angstrom": 0.015, "relaxed_positions_of_atoms_that_moved_over_0.15_angstrom": {"O23": [7.77, 8.44, 0.76], "O41": [6.22, 10.53, 10.32], "O43": [5.19, 8.15, 10.43], "O52": [6.75, 2.15, -0.2], "O85": [8.51, 1.08, 10.16], "Zr93": [5.81, 9.16, 1.31], "Zr96": [4.21, 8.88, 8.84], "Zr102": [4.49, 1.78, 9.02], "C111": [5.16, 11.01, 10.52]}}, {"charge": "0", "unpaired_electrons": 0, "carriers": "on or beside the defect", "lowest_of_the_charges_tried_at_fermi_levels": "above 3.34 eV and below 3.51 eV", "formation_energy_in_r2scan_ev": 4.44, "bonds_of_the_added_C": "O at 1.24, Zr at 2.29, Zr at 2.39, Zr at 2.82 Å", "other_minima": [{"uncorrected_energy_over_this_in_hse06_ev": 0.05, "unpaired_electrons": 0}, {"uncorrected_energy_over_this_in_hse06_ev": 0.12, "unpaired_electrons": 2}], "unpaired_electrons_tried_in_either_method": [0, 2], "starts": {"HSE06": 3, "r²SCAN": 36}, "largest_force_ev_per_angstrom": 0.031, "relaxed_positions_of_atoms_that_moved_over_0.15_angstrom": {"O41": [4.11, 11.86, 11.25], "O43": [5.25, 8.21, 10.39], "O52": [6.85, 2.18, -0.18], "O65": [2.62, 2.35, 9.92], "O72": [0.38, 3.57, 9.82], "Zr93": [5.8, 9.18, 1.26], "Zr96": [4.21, 8.99, 8.87], "Zr102": [4.47, 1.64, 9.15], "C111": [4.85, 11.0, 10.74]}}, {"charge": "−1", "unpaired_electrons": 1, "carriers": "on or beside the defect", "lowest_of_the_charges_tried_at_fermi_levels": "above 3.51 eV and below 3.62 eV", "formation_energy_in_r2scan_ev": 7.07, "correction_included_in_hse06_ev": 0.03, "bonds_of_the_added_C": "O at 1.36, Al at 2.01, Zr at 2.33, Zr at 2.35 Å", "atoms_with_most_spin": [{"atom": "C111", "spin": 0.58}, {"atom": "O51", "spin": 0.17, "from_the_added_atom_angstrom": 1.4, "bonds": "C at 1.36, Zr at 2.16, Zr at 2.26 Å"}], "other_minima": [{"uncorrected_energy_over_this_in_hse06_ev": 0.19, "unpaired_electrons": 1}], "unpaired_electrons_tried_in_either_method": [1, 3], "starts": {"HSE06": 2, "r²SCAN": 34}, "largest_force_ev_per_angstrom": 0.039, "relaxed_positions_of_atoms_that_moved_over_0.15_angstrom": {"Al3": [5.61, 10.74, 6.62], "Al19": [8.94, 4.32, 6.31], "O21": [9.36, 1.78, 8.01], "O34": [7.45, 4.97, 6.99], "O44": [5.87, 3.66, 9.15], "O51": [7.03, 2.16, 7.08], "O60": [4.3, 0.2, 5.55], "O66": [9.38, 2.68, 5.59], "O68": [6.94, 10.84, 5.43], "O69": [7.78, 7.06, 4.2], "O74": [7.96, 8.03, 8.91], "O77": [6.09, 6.38, 8.7], "O80": [5.79, 9.13, 7.39], "O81": [10.23, -0.01, 5.27], "O84": [3.77, 10.71, 8.17], "Zr96": [4.35, 8.88, 8.95], "Zr97": [7.03, 7.45, 7.2], "Zr102": [4.61, 1.24, 9.25], "Zr108": [8.62, 0.76, 6.27], "C111": [6.29, 12.19, 7.84]}}, {"charge": "−2", "unpaired_electrons": 0, "carriers": "on or beside the defect", "lowest_of_the_charges_tried_at_fermi_levels": "above 3.62 eV and below 5.29 eV", "formation_energy_in_r2scan_ev": 9.91, "correction_included_in_hse06_ev": 0.26, "bonds_of_the_added_C": "O at 1.48, Al at 1.99, Zr at 2.22, Zr at 2.36, Zr at 2.38 Å", "unpaired_electrons_tried_in_either_method": [0, 2], "starts": {"HSE06": 1, "r²SCAN": 33}, "largest_force_ev_per_angstrom": 0.01, "relaxed_positions_of_atoms_that_moved_over_0.15_angstrom": {"Al3": [5.62, 10.78, 6.64], "Al8": [0.23, 10.51, 6.84], "Al19": [8.93, 4.34, 6.31], "O21": [9.39, 1.81, 8.06], "O34": [7.46, 5.06, 6.97], "O40": [1.84, 10.03, 6.13], "O44": [5.83, 3.62, 9.15], "O51": [7.01, 2.31, 7.06], "O59": [5.58, 6.82, 5.96], "O60": [4.28, 0.2, 5.56], "O66": [9.36, 2.71, 5.61], "O68": [6.91, 10.85, 5.4], "O69": [7.75, 7.06, 4.19], "O77": [6.11, 6.35, 8.7], "O80": [5.78, 9.15, 7.4], "O81": [10.18, 0.01, 5.24], "O84": [3.71, 10.72, 8.18], "O85": [8.5, 0.93, 10.23], "Zr96": [4.36, 8.9, 8.95], "Zr97": [7.03, 7.43, 7.2], "Zr98": [9.68, 2.65, 3.55], "Zr102": [4.64, 1.25, 9.16], "Zr108": [8.47, 0.84, 6.39], "C111": [6.44, 12.12, 7.86]}}, {"charge": "−3", "unpaired_electrons": 1, "carriers": "on or beside the defect", "formation_energy_in_r2scan_ev": 14.49, "correction_included_in_hse06_ev": 0.65, "bonds_of_the_added_C": "O at 1.50, Al at 1.96, Zr at 2.21, Zr at 2.26, Zr at 2.38 Å", "atoms_with_most_spin": [{"atom": "Zr102", "spin": 0.42, "from_the_added_atom_angstrom": 2.4, "bonds": "O at 2.17, O at 2.18, O at 2.23, O at 2.26, C at 2.38, O at 2.48, O at 2.60 Å"}, {"atom": "Zr105", "spin": 0.21, "from_the_added_atom_angstrom": 2.2, "bonds": "O at 2.08, O at 2.15, O at 2.15, O at 2.18, O at 2.20, C at 2.21, O at 2.23 Å"}], "other_minima": [{"uncorrected_energy_over_this_in_hse06_ev": -0.36, "unpaired_electrons": 1, "carriers": "some trapped elsewhere in the film"}], "unpaired_electrons_tried_in_either_method": [1], "starts": {"HSE06": 2, "r²SCAN": 32}, "largest_force_ev_per_angstrom": 0.026, "relaxed_positions_of_atoms_that_moved_over_0.15_angstrom": {"Al3": [5.63, 10.78, 6.6], "Al8": [0.25, 10.51, 6.83], "Al19": [8.92, 4.35, 6.31], "O21": [9.4, 1.82, 8.06], "O34": [7.45, 5.07, 6.95], "O39": [5.92, 9.26, 3.39], "O40": [1.85, 10.03, 6.12], "O51": [6.97, 2.35, 7.05], "O52": [6.75, 2.1, -0.08], "O59": [5.59, 6.86, 5.95], "O60": [4.28, 0.22, 5.57], "O65": [2.96, 2.17, 10.27], "O66": [9.34, 2.72, 5.6], "O68": [6.91, 10.82, 5.36], "O77": [6.14, 6.32, 8.72], "O80": [5.78, 9.17, 7.41], "O81": [10.18, -0.02, 5.25], "O84": [3.67, 10.75, 8.21], "O85": [8.48, 0.88, 10.24], "Zr97": [7.02, 7.43, 7.22], "Zr98": [9.67, 2.66, 3.56], "Zr102": [4.72, 1.36, 9.17], "Zr105": [7.62, 2.4, 9.1], "Zr107": [10.4, 10.38, 3.33], "Zr108": [8.43, 0.85, 6.43], "C111": [6.46, 12.09, 7.81]}}, {"charge": "−4", "unpaired_electrons": 0, "carriers": "on or beside the defect", "lowest_of_the_charges_tried_at_fermi_levels": "above 5.29 eV", "formation_energy_in_r2scan_ev": 18.75, "correction_included_in_hse06_ev": 1.19, "bonds_of_the_added_C": "Al at 2.00, Zr at 2.04, Zr at 2.13, Zr at 2.34 Å", "unpaired_electrons_tried_in_either_method": [0], "starts": {"HSE06": 2, "r²SCAN": 31}, "largest_force_ev_per_angstrom": 0.03, "relaxed_positions_of_atoms_that_moved_over_0.15_angstrom": {"Al3": [5.84, 11.24, 6.82], "Al5": [9.74, 8.69, 8.44], "Al9": [2.53, 8.98, 0.44], "O27": [1.63, 5.85, 9.63], "O30": [8.56, 9.51, 3.65], "O32": [3.43, 2.29, 7.35], "O34": [7.4, 4.35, 7.03], "O38": [1.41, 2.39, 1.15], "O41": [4.52, 10.61, 10.98], "O43": [5.38, 8.24, 10.43], "O51": [7.08, 1.7, 6.74], "O52": [6.81, 2.18, -0.11], "O54": [8.55, 8.08, 6.37], "O60": [4.35, 0.4, 5.79], "O62": [3.38, 7.41, 7.6], "O65": [2.83, 2.31, 10.48], "O67": [2.63, 8.78, 9.85], "O68": [7.02, 10.7, 5.49], "O73": [1.09, 1.06, 7.07], "O77": [6.33, 6.33, 8.63], "O83": [3.67, 9.25, 1.84], "O84": [3.1, 11.05, 8.58], "O90": [9.23, 10.4, 7.71], "Zr96": [4.52, 9.69, 9.19], "Zr102": [4.27, 1.7, 9.1], "Zr105": [7.35, 2.13, 8.84], "Zr109": [1.61, 7.53, 8.53], "C111": [5.79, 11.61, 8.78]}}]}